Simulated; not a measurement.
{"material": "amorphous Al₂Zn₂O₅ on 4H-SiC", "family": "amorphous insulators on GaN and silicon carbide", "design": {"channel": "4H-SiC", "host": "Al", "guest": "Zn", "share": 0.5, "nitrogen": 0}, "what": "one periodic stack of amorphous Al₂Zn₂O₅ and 4H-SiC(0001), with two interfaces", "formula": "Al28Zn28C120H24O82Si120", "method": "Quenched from the melt with the learned potential PET-MAD, and partly relaxed in r²SCAN with the channel's inner planes held. The barriers use this stack's line-up, HSE06 edges for the channel, and dielectric-dependent PBE0 edges for the vibrating glass. The channel is two mirrored halves, whose backs are capped with hydrogen and face each other across a gap.", "check_against_measurements": {"summary": "Barriers for holes were compared with 18 photoemission values from three groups, mostly of simple oxides on GaN. A change of insulator within one group's values was 0.63 eV off, against 1.03 eV for predicting no change, but among the metal oxides alone it was hardly better than predicting no change. Barriers for electrons failed the same check (1.6 eV off, no better than no change), and oxynitrides, the interface's own dipole and the other properties are unchecked.", "properties": {"barrier for holes": {"bar": "missed, with an error in a change of 0.63 eV, where 0.5 was allowed and predicting no change gives 1.03", "least_change_taken_as_resolved": "0.65 eV"}}, "failed": {"barrier for electrons": "an error in a change of 1.63 eV, against a bar of 0.50 and 1.60 for predicting no change"}}, "known_limit": "Against 12 measured cases on GaN and SiC, ten of this method's conduction edges were within about 0.8 eV, as often high as low. MgO's was about 3 eV too low, and that of an oxide of Al and Ti 1.5 eV too high. So a change in the barrier for electrons between insulators was no better than predicting none.", "caveats": ["By our own rule, a cell is partly crystallised if its cations' strongest Bragg peak is over half a perfect crystal's. Glassy ones have 0.15 to 0.4 of it, and some lie between.", "The hybrid's gaps of these glasses can miss those of real films by about 2 eV either way. Silica's is 9.9 eV against a measured 8.9 (Afanas'ev and Stesmans, 2000), and MgO's barriers on GaN are 2.3 eV for holes and 0.1 for electrons, against a measured 1.2 and 2.8 (Supardan and colleagues, 2019)."], "against_photoemission": "This very pair wasn't compared. In the check's Al₂O₃ on 4H-SiC, the insulator's conduction edge over the channel's valence edge is 0.82 eV below one group's measured value, and the barrier for holes is 0.71 eV above one group's measured value. In the check's Al₂Hf₂O₇ on 4H-SiC, the insulator's conduction edge over the channel's valence edge is 0.24 eV below one group's measured value, and the barrier for holes is 1.01 eV above one group's measured value. This design may miss by another amount.", "quench_ps": 13.8, "partly_crystallised": false, "strongest_bragg_peak_of_the_cations": 0.237, "barriers_ev": {"electrons": -0.454, "holes": 2.617}, "r2scan_gap_at_one_k_point_ev": 2.027, "largest_force_left_ev_angstrom": 0.042, "structure_from_learned_potential": {"lattice_angstrom": [[9.228, 5.328, 0.0], [-9.228, 5.328, 0.0], [0.0, 0.0, 46.0]], "sites_fractional": [["Si", 0.9998, 0.5021, 0.5941], ["Si", 0.1642, 0.8329, 0.5953], ["Si", 0.9981, 0.9995, 0.5964], ["Si", 0.1676, 0.3356, 0.597], ["Si", 0.3318, 0.6716, 0.5955], ["Si", 0.3347, 0.1688, 0.5982], ["Si", 0.4989, 0.5024, 0.5976], ["Si", 0.6686, 0.8369, 0.5954], ["Si", 0.5022, 0.0052, 0.5967], ["Si", 0.6681, 0.334, 0.595], ["Si", 0.8323, 0.6636, 0.5951], ["Si", 0.8319, 0.1641, 0.5953], ["C", 0.1662, 0.668, 0.5811], ["C", 0.3336, 0.0022, 0.5832], ["C", 0.1681, 0.1679, 0.5835], ["C", 0.3342, 0.5034, 0.5831], ["C", 0.5004, 0.837, 0.5828], ["C", 0.5001, 0.3358, 0.5836], ["C", 0.665, 0.667, 0.5827], ["C", 0.8336, 0.0008, 0.5811], ["C", 0.667, 0.1679, 0.5819], ["C", 0.8323, 0.4985, 0.5808], ["C", 0.9983, 0.8331, 0.5821], ["C", 0.9996, 0.333, 0.5826], ["Si", 0.1667, 0.667, 0.5406], ["Si", 0.3334, 0.0007, 0.5416], ["Si", 0.1671, 0.1668, 0.5419], ["Si", 0.3337, 0.5005, 0.5415], ["Si", 0.5, 0.8342, 0.5413], ["Si", 0.4996, 0.3338, 0.5416], ["Si", 0.666, 0.6665, 0.5413], ["Si", 0.8335, 0.0001, 0.5408], ["Si", 0.6666, 0.1667, 0.5409], ["Si", 0.833, 0.4996, 0.5404], ["Si", 0.9996, 0.8334, 0.5411], ["Si", 1.0, 0.3329, 0.5412], ["C", 0.1667, 0.5, 0.5274], ["C", 0.3333, 0.8333, 0.5274], ["C", 0.1667, 1.0, 0.5274], ["C", 0.3333, 0.3333, 0.5274], ["C", 0.5, 0.6667, 0.5274], ["C", 0.5, 0.1667, 0.5274], ["C", 0.6667, 0.5, 0.5274], ["C", 0.8333, 0.8333, 0.5274], ["C", 0.6667, 1.0, 0.5274], ["C", 0.8333, 0.3333, 0.5274], ["C", 0.0, 0.6667, 0.5274], ["C", 0.0, 0.1667, 0.5274], ["Si", 0.1667, 0.5, 0.4863], ["Si", 0.3333, 0.8333, 0.4863], ["Si", 0.1667, 1.0, 0.4863], ["Si", 0.3333, 0.3333, 0.4863], ["Si", 0.5, 0.6667, 0.4863], ["Si", 0.5, 0.1667, 0.4863], ["Si", 0.6667, 0.5, 0.4863], ["Si", 0.8333, 0.8333, 0.4863], ["Si", 0.6667, 1.0, 0.4863], ["Si", 0.8333, 0.3333, 0.4863], ["Si", 0.0, 0.6667, 0.4863], ["Si", 0.0, 0.1667, 0.4863], ["C", 0.1667, 0.6667, 0.4726], ["C", 0.3333, 0.0, 0.4726], ["C", 0.1667, 0.1667, 0.4726], ["C", 0.3333, 0.5, 0.4726], ["C", 0.5, 0.8333, 0.4726], ["C", 0.5, 0.3333, 0.4726], ["C", 0.6667, 0.6667, 0.4726], ["C", 0.8333, 0.0, 0.4726], ["C", 0.6667, 0.1667, 0.4726], ["C", 0.8333, 0.5, 0.4726], ["C", 0.0, 0.8333, 0.4726], ["C", 0.0, 0.3333, 0.4726], ["Si", 0.1667, 0.6667, 0.4315], ["Si", 0.3333, 0.0, 0.4315], ["Si", 0.1667, 0.1667, 0.4315], ["Si", 0.3333, 0.5, 0.4315], ["Si", 0.5, 0.8333, 0.4315], ["Si", 0.5, 0.3333, 0.4315], ["Si", 0.6667, 0.6667, 0.4315], ["Si", 0.8333, 0.0, 0.4315], ["Si", 0.6667, 0.1667, 0.4315], ["Si", 0.8333, 0.5, 0.4315], ["Si", 0.0, 0.8333, 0.4315], ["Si", 0.0, 0.3333, 0.4315], ["C", 1.0, 0.5, 0.418], ["C", 0.1667, 0.8333, 0.418], ["C", 0.0, 0.0, 0.418], ["C", 0.1667, 0.3333, 0.418], ["C", 0.3333, 0.6667, 0.418], ["C", 0.3333, 0.1667, 0.418], ["C", 0.5, 0.5, 0.418], ["C", 0.6667, 0.8333, 0.418], ["C", 0.5, 1.0, 0.418], ["C", 0.6667, 0.3333, 0.418], ["C", 0.8333, 0.6667, 0.418], ["C", 0.8333, 0.1667, 0.418], ["Si", 1.0, 0.5, 0.3768], ["Si", 0.1667, 0.8333, 0.3768], ["Si", 0.0, 0.0, 0.3768], ["Si", 0.1667, 0.3333, 0.3768], ["Si", 0.3333, 0.6667, 0.3768], ["Si", 0.3333, 0.1667, 0.3768], ["Si", 0.5, 0.5, 0.3768], ["Si", 0.6667, 0.8333, 0.3768], ["Si", 0.5, 1.0, 0.3768], ["Si", 0.6667, 0.3333, 0.3768], ["Si", 0.8333, 0.6667, 0.3768], ["Si", 0.8333, 0.1667, 0.3768], ["C", 0.1667, 0.6667, 0.3631], ["C", 0.3333, 0.0, 0.3631], ["C", 0.1667, 0.1667, 0.3631], ["C", 0.3333, 0.5, 0.3631], ["C", 0.5, 0.8333, 0.3631], ["C", 0.5, 0.3333, 0.3631], ["C", 0.6667, 0.6667, 0.3631], ["C", 0.8333, 0.0, 0.3631], ["C", 0.6667, 0.1667, 0.3631], ["C", 0.8333, 0.5, 0.3631], ["C", 0.0, 0.8333, 0.3631], ["C", 0.0, 0.3333, 0.3631], ["H", 0.1667, 0.6667, 0.3398], ["H", 0.3333, 0.0, 0.3398], ["H", 0.1667, 0.1667, 0.3398], ["H", 0.3333, 0.5, 0.3398], ["H", 0.5, 0.8333, 0.3398], ["H", 0.5, 0.3333, 0.3398], ["H", 0.6667, 0.6667, 0.3398], ["H", 0.8333, 0.0, 0.3398], ["H", 0.6667, 0.1667, 0.3398], ["H", 0.8333, 0.5, 0.3398], ["H", 0.0, 0.8333, 0.3398], ["H", 0.0, 0.3333, 0.3398], ["Si", 0.9949, 0.5024, 0.0003], ["Si", 0.1682, 0.8408, 0.0015], ["Si", 0.004, 0.0099, 0.0005], ["Si", 0.1655, 0.337, 0.9991], ["Si", 0.3327, 0.6741, 0.9978], ["Si", 0.3352, 0.1713, 0.0011], ["Si", 0.5023, 0.5068, 0.9986], ["Si", 0.6678, 0.8379, 0.9993], ["Si", 0.4969, 0.0021, 0.9998], ["Si", 0.6639, 0.3337, 0.0007], ["Si", 0.8324, 0.6709, 0.0014], ["Si", 0.8332, 0.1723, 0.9997], ["C", 0.1648, 0.6696, 0.0129], ["C", 0.3346, 0.0042, 0.0149], ["C", 0.1697, 0.1739, 0.0143], ["C", 0.3332, 0.5058, 0.0116], ["C", 0.4998, 0.8367, 0.0125], ["C", 0.5004, 0.3391, 0.0135], ["C", 0.6667, 0.672, 0.0141], ["C", 0.8338, 0.0051, 0.0128], ["C", 0.6648, 0.167, 0.0138], ["C", 0.8305, 0.5021, 0.014], ["C", 0.0, 0.839, 0.0138], ["C", 0.9994, 0.3377, 0.0136], ["Si", 0.1665, 0.6667, 0.0545], ["Si", 0.3339, 0.0007, 0.0553], ["Si", 0.1674, 0.1682, 0.0549], ["Si", 0.3333, 0.5012, 0.0537], ["Si", 0.4998, 0.8336, 0.0542], ["Si", 0.5001, 0.3347, 0.0546], ["Si", 0.6664, 0.6675, 0.0548], ["Si", 0.8333, 0.0008, 0.0544], ["Si", 0.6662, 0.1663, 0.0548], ["Si", 0.8327, 0.5, 0.055], ["Si", 0.0, 0.8345, 0.0549], ["Si", 1.0, 0.334, 0.0546], ["C", 0.1667, 0.5, 0.0683], ["C", 0.3333, 0.8333, 0.0683], ["C", 0.1667, 1.0, 0.0683], ["C", 0.3333, 0.3333, 0.0683], ["C", 0.5, 0.6667, 0.0683], ["C", 0.5, 0.1667, 0.0683], ["C", 0.6667, 0.5, 0.0683], ["C", 0.8333, 0.8333, 0.0683], ["C", 0.6667, 1.0, 0.0683], ["C", 0.8333, 0.3333, 0.0683], ["C", 0.0, 0.6667, 0.0683], ["C", 0.0, 0.1667, 0.0683], ["Si", 0.1667, 0.5, 0.1095], ["Si", 0.3333, 0.8333, 0.1095], ["Si", 0.1667, 1.0, 0.1095], ["Si", 0.3333, 0.3333, 0.1095], ["Si", 0.5, 0.6667, 0.1095], ["Si", 0.5, 0.1667, 0.1095], ["Si", 0.6667, 0.5, 0.1095], ["Si", 0.8333, 0.8333, 0.1095], ["Si", 0.6667, 1.0, 0.1095], ["Si", 0.8333, 0.3333, 0.1095], ["Si", 0.0, 0.6667, 0.1095], ["Si", 0.0, 0.1667, 0.1095], ["C", 0.1667, 0.6667, 0.1232], ["C", 0.3333, 0.0, 0.1232], ["C", 0.1667, 0.1667, 0.1232], ["C", 0.3333, 0.5, 0.1232], ["C", 0.5, 0.8333, 0.1232], ["C", 0.5, 0.3333, 0.1232], ["C", 0.6667, 0.6667, 0.1232], ["C", 0.8333, 0.0, 0.1232], ["C", 0.6667, 0.1667, 0.1232], ["C", 0.8333, 0.5, 0.1232], ["C", 0.0, 0.8333, 0.1232], ["C", 0.0, 0.3333, 0.1232], ["Si", 0.1667, 0.6667, 0.1642], ["Si", 0.3333, 0.0, 0.1642], ["Si", 0.1667, 0.1667, 0.1642], ["Si", 0.3333, 0.5, 0.1642], ["Si", 0.5, 0.8333, 0.1642], ["Si", 0.5, 0.3333, 0.1642], ["Si", 0.6667, 0.6667, 0.1642], ["Si", 0.8333, 0.0, 0.1642], ["Si", 0.6667, 0.1667, 0.1642], ["Si", 0.8333, 0.5, 0.1642], ["Si", 0.0, 0.8333, 0.1642], ["Si", 0.0, 0.3333, 0.1642], ["C", 1.0, 0.5, 0.1778], ["C", 0.1667, 0.8333, 0.1778], ["C", 0.0, 0.0, 0.1778], ["C", 0.1667, 0.3333, 0.1778], ["C", 0.3333, 0.6667, 0.1778], ["C", 0.3333, 0.1667, 0.1778], ["C", 0.5, 0.5, 0.1778], ["C", 0.6667, 0.8333, 0.1778], ["C", 0.5, 1.0, 0.1778], ["C", 0.6667, 0.3333, 0.1778], ["C", 0.8333, 0.6667, 0.1778], ["C", 0.8333, 0.1667, 0.1778], ["Si", 1.0, 0.5, 0.2189], ["Si", 0.1667, 0.8333, 0.2189], ["Si", 0.0, 0.0, 0.2189], ["Si", 0.1667, 0.3333, 0.2189], ["Si", 0.3333, 0.6667, 0.2189], ["Si", 0.3333, 0.1667, 0.2189], ["Si", 0.5, 0.5, 0.2189], ["Si", 0.6667, 0.8333, 0.2189], ["Si", 0.5, 1.0, 0.2189], ["Si", 0.6667, 0.3333, 0.2189], ["Si", 0.8333, 0.6667, 0.2189], ["Si", 0.8333, 0.1667, 0.2189], ["C", 0.1667, 0.6667, 0.2327], ["C", 0.3333, 0.0, 0.2327], ["C", 0.1667, 0.1667, 0.2327], ["C", 0.3333, 0.5, 0.2327], ["C", 0.5, 0.8333, 0.2327], ["C", 0.5, 0.3333, 0.2327], ["C", 0.6667, 0.6667, 0.2327], ["C", 0.8333, 0.0, 0.2327], ["C", 0.6667, 0.1667, 0.2327], ["C", 0.8333, 0.5, 0.2327], ["C", 0.0, 0.8333, 0.2327], ["C", 0.0, 0.3333, 0.2327], ["H", 0.1667, 0.6667, 0.2559], ["H", 0.3333, 0.0, 0.2559], ["H", 0.1667, 0.1667, 0.2559], ["H", 0.3333, 0.5, 0.2559], ["H", 0.5, 0.8333, 0.2559], ["H", 0.5, 0.3333, 0.2559], ["H", 0.6667, 0.6667, 0.2559], ["H", 0.8333, 0.0, 0.2559], ["H", 0.6667, 0.1667, 0.2559], ["H", 0.8333, 0.5, 0.2559], ["H", 0.0, 0.8333, 0.2559], ["H", 0.0, 0.3333, 0.2559], ["O", 0.3244, 0.6905, 0.9619], ["Zn", 0.983, 0.7982, 0.8473], ["Al", 0.9607, 0.695, 0.7549], ["Al", 0.8435, 0.0014, 0.6515], ["O", 0.6852, 0.0249, 0.8455], ["Al", 0.146, 0.6723, 0.6547], ["Zn", 0.4154, 0.5742, 0.7202], ["O", 0.6863, 0.1879, 0.7439], ["O", 0.2895, 0.1794, 0.8614], ["Zn", 0.3281, 0.5218, 0.6557], ["Zn", 0.1998, 0.6529, 0.7692], ["Zn", 0.0003, 0.6939, 0.9421], ["O", 0.207, 0.0409, 0.6977], ["Al", 0.8543, 0.6287, 0.6996], ["O", 0.958, 0.1317, 0.6799], ["Zn", 0.452, 0.8497, 0.6593], ["Al", 0.316, 0.165, 0.9003], ["O", 0.4832, 0.9989, 0.9634], ["O", 0.8376, 0.1837, 0.9639], ["O", 0.2459, 0.5851, 0.7364], ["O", 0.0899, 0.1006, 0.7425], ["O", 0.3484, 0.1737, 0.6341], ["O", 0.1708, 0.1594, 0.9194], ["O", 0.4935, 0.281, 0.9121], ["O", 0.7924, 0.8542, 0.6797], ["O", 0.4945, 0.5033, 0.6346], ["Zn", 0.7272, 0.4447, 0.8301], ["Zn", 0.9941, 0.9878, 0.7031], ["O", 0.4921, 0.7055, 0.6853], ["O", 0.4321, 0.9717, 0.7342], ["Al", 0.6423, 0.2807, 0.8911], ["Zn", 0.4349, 0.2537, 0.7844], ["O", 0.1521, 0.3342, 0.9635], ["O", 0.5444, 0.9414, 0.7872], ["O", 0.6974, 0.9211, 0.7324], ["O", 0.6587, 0.3123, 0.9654], ["O", 0.1742, 0.857, 0.966], ["Al", 0.0298, 0.1206, 0.7772], ["Al", 0.2604, 0.1874, 0.7232], ["O", 0.8704, 0.0305, 0.9185], ["O", 0.9127, 0.6238, 0.8267], ["O", 0.1818, 0.712, 0.9194], ["O", 0.7014, 0.5183, 0.6777], ["O", 0.1737, 0.3498, 0.6322], ["O", 0.9447, 0.6724, 0.8828], ["O", 0.6403, 0.4435, 0.8686], ["Al", 0.3343, 0.0492, 0.8449], ["O", 0.9824, 0.6342, 0.6751], ["O", 0.363, 0.0745, 0.807], ["O", 0.1583, 0.8106, 0.7559], ["O", 0.166, 0.3035, 0.7825], ["O", 0.9968, 0.5155, 0.6297], ["Al", 0.5284, 0.9568, 0.8724], ["O", 0.0403, 0.0273, 0.809], ["O", 0.6708, 0.831, 0.9631], ["O", 0.5468, 0.4148, 0.8099], ["O", 0.4192, 0.2149, 0.7432], ["Al", 0.2901, 0.6279, 0.8445], ["Zn", 0.8445, 0.1925, 0.7037], ["O", 0.6593, 0.1752, 0.9217], ["O", 0.3217, 0.6825, 0.6314], ["O", 0.8185, 0.6342, 0.6299], ["O", 0.1799, 0.5846, 0.8119], ["Zn", 0.167, 0.37, 0.7426], ["O", 0.827, 0.6722, 0.9656], ["O", 0.9164, 0.7859, 0.7217], ["Zn", 0.8505, 0.8686, 0.8045], ["O", 0.9827, 0.9948, 0.6313], ["O", 0.0292, 0.0372, 0.9655], ["O", 0.1608, 0.8232, 0.6306], ["O", 0.5238, 0.5273, 0.9635], ["Zn", 0.6014, 0.5958, 0.7884], ["Zn", 0.0629, 0.1061, 0.849], ["Zn", 0.453, 0.4052, 0.8495], ["Zn", 0.1675, 0.3735, 0.8192], ["O", 0.793, 0.2971, 0.8701], ["O", 0.9317, 0.9242, 0.8665], ["Al", 0.9885, 0.5282, 0.812], ["Zn", 0.0168, 0.3236, 0.6583], ["Zn", 0.5131, 0.3355, 0.659], ["O", 0.2017, 0.8756, 0.8585], ["O", 0.16, 0.5243, 0.6742], ["O", 0.6604, 0.0195, 0.6787], ["O", 0.276, 0.8284, 0.6775], ["Al", 0.5261, 0.1528, 0.7228], ["O", 0.8861, 0.5412, 0.7283], ["O", 0.0263, 0.8706, 0.9229], ["O", 0.6789, 0.8455, 0.6311], ["O", 0.7333, 0.7025, 0.9116], ["O", 0.9772, 0.3292, 0.7307], ["O", 0.493, 0.887, 0.9084], ["O", 0.3409, 0.1596, 0.9657], ["Al", 0.836, 0.4897, 0.6522], ["O", 0.6502, 0.7632, 0.8141], ["O", 0.3351, 0.4906, 0.844], ["Al", 0.1279, 0.7266, 0.8839], ["Zn", 0.7452, 0.7707, 0.7431], ["O", 0.5181, 0.0234, 0.6326], ["Al", 0.7699, 0.5691, 0.8949], ["O", 0.9981, 0.3384, 0.9216], ["Al", 0.0255, 0.183, 0.9377], ["O", 0.9762, 0.4986, 0.964], ["O", 0.7906, 0.4473, 0.9166], ["Al", 0.3472, 0.8553, 0.936], ["O", 0.5575, 0.6059, 0.749], ["Al", 0.8211, 0.3299, 0.9411], ["Al", 0.6847, 0.0295, 0.7604], ["O", 0.8212, 0.1476, 0.6312], ["Al", 0.8208, 0.2111, 0.8404], ["O", 0.4369, 0.8076, 0.8459], ["Al", 0.6616, 0.1684, 0.6572], ["O", 0.1468, 0.5833, 0.8686], ["Zn", 0.0666, 0.5207, 0.7101], ["O", 0.829, 0.3246, 0.6723], ["O", 0.3225, 0.0172, 0.922], ["O", 0.9807, 0.5532, 0.7752], ["Al", 0.4999, 0.1714, 0.943], ["O", 0.0066, 0.2565, 0.8472], ["Zn", 0.2569, 0.9978, 0.6585], ["Zn", 0.3683, 0.9591, 0.7744], ["O", 0.8371, 0.7254, 0.7763], ["Zn", 0.6838, 0.001, 0.9321], ["Zn", 0.1572, 0.5146, 0.9427], ["Zn", 0.2432, 0.8765, 0.7159], ["Al", 0.8959, 0.8907, 0.904], ["Al", 0.1666, 0.0109, 0.9445], ["O", 0.8443, 0.0715, 0.7802], ["O", 0.5382, 0.1924, 0.6846], ["Zn", 0.8519, 0.3743, 0.754], ["Al", 0.5856, 0.882, 0.8194], ["O", 0.8406, 0.3441, 0.8144], ["O", 0.2954, 0.3596, 0.7128], ["Zn", 0.9992, 0.3886, 0.8818], ["Zn", 0.6837, 0.676, 0.6535], ["Al", 0.6765, 0.6766, 0.9487], ["O", 0.4935, 0.102, 0.8671], ["O", 0.6773, 0.3311, 0.6317], ["Al", 0.6482, 0.8668, 0.6964]]}, "structure_after_r2scan": {"lattice_angstrom": [[9.228, 5.328, 0.0], [-9.228, 5.328, 0.0], [0.0, 0.0, 46.0]], "sites_fractional": [["Si", 0.0002, 0.4994, 0.5939], ["Si", 0.1643, 0.8301, 0.5954], ["Si", 0.9979, 0.9972, 0.5963], ["Si", 0.1676, 0.3327, 0.5968], ["Si", 0.3318, 0.6684, 0.5952], ["Si", 0.3349, 0.166, 0.5982], ["Si", 0.4992, 0.4993, 0.5974], ["Si", 0.6686, 0.8338, 0.5955], ["Si", 0.5022, 0.0023, 0.5963], ["Si", 0.6688, 0.3315, 0.5949], ["Si", 0.8328, 0.661, 0.5952], ["Si", 0.8316, 0.1612, 0.5951], ["C", 0.1663, 0.6656, 0.5811], ["C", 0.3333, 0.9995, 0.5832], ["C", 0.1682, 0.1655, 0.5835], ["C", 0.3344, 0.5008, 0.583], ["C", 0.5006, 0.8342, 0.5828], ["C", 0.5007, 0.3332, 0.5836], ["C", 0.6657, 0.6647, 0.5828], ["C", 0.8333, 0.9983, 0.5812], ["C", 0.6672, 0.1657, 0.5817], ["C", 0.8329, 0.4965, 0.5808], ["C", 0.9986, 0.831, 0.5823], ["C", 0.9994, 0.3304, 0.5826], ["Si", 0.1666, 0.6666, 0.5406], ["Si", 0.3332, 0.0001, 0.5416], ["Si", 0.1671, 0.1663, 0.5419], ["Si", 0.3338, 0.5001, 0.5415], ["Si", 0.5001, 0.8337, 0.5413], ["Si", 0.4998, 0.3334, 0.5417], ["Si", 0.6662, 0.6661, 0.5414], ["Si", 0.8334, 0.9997, 0.5408], ["Si", 0.6667, 0.1663, 0.5409], ["Si", 0.833, 0.4992, 0.5405], ["Si", 0.9996, 0.833, 0.5413], ["Si", 0.9998, 0.3323, 0.5412], ["C", 0.1667, 0.5, 0.5274], ["C", 0.3333, 0.8333, 0.5274], ["C", 0.1667, 1.0, 0.5274], ["C", 0.3333, 0.3333, 0.5274], ["C", 0.5, 0.6667, 0.5274], ["C", 0.5, 0.1667, 0.5274], ["C", 0.6667, 0.5, 0.5274], ["C", 0.8333, 0.8333, 0.5274], ["C", 0.6667, 1.0, 0.5274], ["C", 0.8333, 0.3333, 0.5274], ["C", 0.0, 0.6667, 0.5274], ["C", 0.0, 0.1667, 0.5274], ["Si", 0.1667, 0.5, 0.4863], ["Si", 0.3333, 0.8333, 0.4863], ["Si", 0.1667, 1.0, 0.4863], ["Si", 0.3333, 0.3333, 0.4863], ["Si", 0.5, 0.6667, 0.4863], ["Si", 0.5, 0.1667, 0.4863], ["Si", 0.6667, 0.5, 0.4863], ["Si", 0.8333, 0.8333, 0.4863], ["Si", 0.6667, 1.0, 0.4863], ["Si", 0.8333, 0.3333, 0.4863], ["Si", 0.0, 0.6667, 0.4863], ["Si", 0.0, 0.1667, 0.4863], ["C", 0.1667, 0.6667, 0.4726], ["C", 0.3333, 0.0, 0.4726], ["C", 0.1667, 0.1667, 0.4726], ["C", 0.3333, 0.5, 0.4726], ["C", 0.5, 0.8333, 0.4726], ["C", 0.5, 0.3333, 0.4726], ["C", 0.6667, 0.6667, 0.4726], ["C", 0.8333, 0.0, 0.4726], ["C", 0.6667, 0.1667, 0.4726], ["C", 0.8333, 0.5, 0.4726], ["C", 0.0, 0.8333, 0.4726], ["C", 0.0, 0.3333, 0.4726], ["Si", 0.1667, 0.6667, 0.4315], ["Si", 0.3333, 0.0, 0.4315], ["Si", 0.1667, 0.1667, 0.4315], ["Si", 0.3333, 0.5, 0.4315], ["Si", 0.5, 0.8333, 0.4315], ["Si", 0.5, 0.3333, 0.4315], ["Si", 0.6667, 0.6667, 0.4315], ["Si", 0.8333, 0.0, 0.4315], ["Si", 0.6667, 0.1667, 0.4315], ["Si", 0.8333, 0.5, 0.4315], ["Si", 0.0, 0.8333, 0.4315], ["Si", 0.0, 0.3333, 0.4315], ["C", 1.0, 0.5, 0.418], ["C", 0.1667, 0.8333, 0.418], ["C", 0.0, 0.0, 0.418], ["C", 0.1667, 0.3333, 0.418], ["C", 0.3333, 0.6667, 0.418], ["C", 0.3333, 0.1667, 0.418], ["C", 0.5, 0.5, 0.418], ["C", 0.6667, 0.8333, 0.418], ["C", 0.5, 1.0, 0.418], ["C", 0.6667, 0.3333, 0.418], ["C", 0.8333, 0.6667, 0.418], ["C", 0.8333, 0.1667, 0.418], ["Si", 1.0, 0.5, 0.3768], ["Si", 0.1667, 0.8333, 0.3768], ["Si", 0.0, 0.0, 0.3768], ["Si", 0.1667, 0.3333, 0.3768], ["Si", 0.3333, 0.6667, 0.3768], ["Si", 0.3333, 0.1667, 0.3768], ["Si", 0.5, 0.5, 0.3768], ["Si", 0.6667, 0.8333, 0.3768], ["Si", 0.5, 1.0, 0.3768], ["Si", 0.6667, 0.3333, 0.3768], ["Si", 0.8333, 0.6667, 0.3768], ["Si", 0.8333, 0.1667, 0.3768], ["C", 0.1667, 0.6667, 0.3631], ["C", 0.3333, 0.0, 0.3631], ["C", 0.1667, 0.1667, 0.3631], ["C", 0.3333, 0.5, 0.3631], ["C", 0.5, 0.8333, 0.3631], ["C", 0.5, 0.3333, 0.3631], ["C", 0.6667, 0.6667, 0.3631], ["C", 0.8333, 0.0, 0.3631], ["C", 0.6667, 0.1667, 0.3631], ["C", 0.8333, 0.5, 0.3631], ["C", 0.0, 0.8333, 0.3631], ["C", 0.0, 0.3333, 0.3631], ["H", 0.1667, 0.6667, 0.3398], ["H", 0.3333, 0.0, 0.3398], ["H", 0.1667, 0.1667, 0.3398], ["H", 0.3333, 0.5, 0.3398], ["H", 0.5, 0.8333, 0.3398], ["H", 0.5, 0.3333, 0.3398], ["H", 0.6667, 0.6667, 0.3398], ["H", 0.8333, 0.0, 0.3398], ["H", 0.6667, 0.1667, 0.3398], ["H", 0.8333, 0.5, 0.3398], ["H", 0.0, 0.8333, 0.3398], ["H", 0.0, 0.3333, 0.3398], ["Si", 0.9945, 0.4986, 0.0002], ["Si", 0.1675, 0.837, 0.0016], ["Si", 0.004, 0.0062, 0.0004], ["Si", 0.1654, 0.3333, 0.999], ["Si", 0.3326, 0.6704, 0.998], ["Si", 0.3349, 0.1673, 0.0008], ["Si", 0.5019, 0.5029, 0.9984], ["Si", 0.6678, 0.8343, 0.9992], ["Si", 0.4966, 0.9982, 0.0], ["Si", 0.6635, 0.3297, 0.0004], ["Si", 0.8323, 0.6673, 0.0013], ["Si", 0.8329, 0.1682, 0.9999], ["C", 0.1644, 0.6663, 0.0129], ["C", 0.3341, 0.0009, 0.0149], ["C", 0.1696, 0.1705, 0.0141], ["C", 0.3332, 0.5024, 0.0115], ["C", 0.5001, 0.8335, 0.0125], ["C", 0.5, 0.3356, 0.0131], ["C", 0.6664, 0.6686, 0.0139], ["C", 0.8338, 0.0016, 0.0127], ["C", 0.6647, 0.164, 0.0138], ["C", 0.8301, 0.4988, 0.0137], ["C", 0.9996, 0.8357, 0.0138], ["C", 0.9994, 0.3345, 0.0135], ["Si", 0.1662, 0.6661, 0.0544], ["Si", 0.3338, 0.0002, 0.0552], ["Si", 0.1675, 0.1677, 0.0548], ["Si", 0.3333, 0.5004, 0.0537], ["Si", 0.4999, 0.8331, 0.0542], ["Si", 0.4999, 0.334, 0.0544], ["Si", 0.6663, 0.667, 0.0547], ["Si", 0.8332, 0.0001, 0.0544], ["Si", 0.6661, 0.1657, 0.0547], ["Si", 0.8325, 0.4994, 0.0548], ["Si", 0.9998, 0.834, 0.0548], ["Si", 0.9999, 0.3335, 0.0545], ["C", 0.1667, 0.5, 0.0683], ["C", 0.3333, 0.8333, 0.0683], ["C", 0.1667, 1.0, 0.0683], ["C", 0.3333, 0.3333, 0.0683], ["C", 0.5, 0.6667, 0.0683], ["C", 0.5, 0.1667, 0.0683], ["C", 0.6667, 0.5, 0.0683], ["C", 0.8333, 0.8333, 0.0683], ["C", 0.6667, 1.0, 0.0683], ["C", 0.8333, 0.3333, 0.0683], ["C", 0.0, 0.6667, 0.0683], ["C", 0.0, 0.1667, 0.0683], ["Si", 0.1667, 0.5, 0.1095], ["Si", 0.3333, 0.8333, 0.1095], ["Si", 0.1667, 1.0, 0.1095], ["Si", 0.3333, 0.3333, 0.1095], ["Si", 0.5, 0.6667, 0.1095], ["Si", 0.5, 0.1667, 0.1095], ["Si", 0.6667, 0.5, 0.1095], ["Si", 0.8333, 0.8333, 0.1095], ["Si", 0.6667, 1.0, 0.1095], ["Si", 0.8333, 0.3333, 0.1095], ["Si", 0.0, 0.6667, 0.1095], ["Si", 0.0, 0.1667, 0.1095], ["C", 0.1667, 0.6667, 0.1232], ["C", 0.3333, 0.0, 0.1232], ["C", 0.1667, 0.1667, 0.1232], ["C", 0.3333, 0.5, 0.1232], ["C", 0.5, 0.8333, 0.1232], ["C", 0.5, 0.3333, 0.1232], ["C", 0.6667, 0.6667, 0.1232], ["C", 0.8333, 0.0, 0.1232], ["C", 0.6667, 0.1667, 0.1232], ["C", 0.8333, 0.5, 0.1232], ["C", 0.0, 0.8333, 0.1232], ["C", 0.0, 0.3333, 0.1232], ["Si", 0.1667, 0.6667, 0.1642], ["Si", 0.3333, 0.0, 0.1642], ["Si", 0.1667, 0.1667, 0.1642], ["Si", 0.3333, 0.5, 0.1642], ["Si", 0.5, 0.8333, 0.1642], ["Si", 0.5, 0.3333, 0.1642], ["Si", 0.6667, 0.6667, 0.1642], ["Si", 0.8333, 0.0, 0.1642], ["Si", 0.6667, 0.1667, 0.1642], ["Si", 0.8333, 0.5, 0.1642], ["Si", 0.0, 0.8333, 0.1642], ["Si", 0.0, 0.3333, 0.1642], ["C", 1.0, 0.5, 0.1778], ["C", 0.1667, 0.8333, 0.1778], ["C", 0.0, 0.0, 0.1778], ["C", 0.1667, 0.3333, 0.1778], ["C", 0.3333, 0.6667, 0.1778], ["C", 0.3333, 0.1667, 0.1778], ["C", 0.5, 0.5, 0.1778], ["C", 0.6667, 0.8333, 0.1778], ["C", 0.5, 1.0, 0.1778], ["C", 0.6667, 0.3333, 0.1778], ["C", 0.8333, 0.6667, 0.1778], ["C", 0.8333, 0.1667, 0.1778], ["Si", 1.0, 0.5, 0.2189], ["Si", 0.1667, 0.8333, 0.2189], ["Si", 0.0, 0.0, 0.2189], ["Si", 0.1667, 0.3333, 0.2189], ["Si", 0.3333, 0.6667, 0.2189], ["Si", 0.3333, 0.1667, 0.2189], ["Si", 0.5, 0.5, 0.2189], ["Si", 0.6667, 0.8333, 0.2189], ["Si", 0.5, 1.0, 0.2189], ["Si", 0.6667, 0.3333, 0.2189], ["Si", 0.8333, 0.6667, 0.2189], ["Si", 0.8333, 0.1667, 0.2189], ["C", 0.1667, 0.6667, 0.2327], ["C", 0.3333, 0.0, 0.2327], ["C", 0.1667, 0.1667, 0.2327], ["C", 0.3333, 0.5, 0.2327], ["C", 0.5, 0.8333, 0.2327], ["C", 0.5, 0.3333, 0.2327], ["C", 0.6667, 0.6667, 0.2327], ["C", 0.8333, 0.0, 0.2327], ["C", 0.6667, 0.1667, 0.2327], ["C", 0.8333, 0.5, 0.2327], ["C", 0.0, 0.8333, 0.2327], ["C", 0.0, 0.3333, 0.2327], ["H", 0.1667, 0.6667, 0.2559], ["H", 0.3333, 0.0, 0.2559], ["H", 0.1667, 0.1667, 0.2559], ["H", 0.3333, 0.5, 0.2559], ["H", 0.5, 0.8333, 0.2559], ["H", 0.5, 0.3333, 0.2559], ["H", 0.6667, 0.6667, 0.2559], ["H", 0.8333, 0.0, 0.2559], ["H", 0.6667, 0.1667, 0.2559], ["H", 0.8333, 0.5, 0.2559], ["H", 0.0, 0.8333, 0.2559], ["H", 0.0, 0.3333, 0.2559], ["O", 0.3259, 0.6851, 0.9621], ["Zn", 0.9824, 0.7782, 0.8474], ["Al", 0.9674, 0.6828, 0.755], ["Al", 0.8416, 0.9943, 0.6516], ["O", 0.6872, 0.0078, 0.8457], ["Al", 0.1486, 0.6653, 0.6544], ["Zn", 0.4257, 0.5583, 0.7204], ["O", 0.6951, 0.1714, 0.7426], ["O", 0.2885, 0.1596, 0.861], ["Zn", 0.3308, 0.5158, 0.6553], ["Zn", 0.2034, 0.6334, 0.7696], ["Zn", 0.0022, 0.6879, 0.9424], ["O", 0.2105, 0.0273, 0.6972], ["Al", 0.8579, 0.6173, 0.6999], ["O", 0.9567, 0.1229, 0.6803], ["Zn", 0.4582, 0.8434, 0.658], ["Al", 0.3157, 0.1515, 0.8999], ["O", 0.4826, 0.9925, 0.9634], ["O", 0.8366, 0.1756, 0.964], ["O", 0.2562, 0.57, 0.737], ["O", 0.0974, 0.0878, 0.7421], ["O", 0.3507, 0.1693, 0.6342], ["O", 0.1722, 0.1504, 0.9188], ["O", 0.4935, 0.2675, 0.9113], ["O", 0.7966, 0.8458, 0.6795], ["O", 0.4961, 0.4988, 0.6345], ["Zn", 0.7298, 0.4231, 0.8308], ["Zn", 0.997, 0.9766, 0.7023], ["O", 0.4969, 0.6891, 0.6851], ["O", 0.438, 0.9571, 0.7337], ["Al", 0.6444, 0.2676, 0.8912], ["Zn", 0.4382, 0.2335, 0.7845], ["O", 0.1523, 0.328, 0.9634], ["O", 0.5505, 0.9265, 0.7873], ["O", 0.6949, 0.9002, 0.7324], ["O", 0.6578, 0.3048, 0.965], ["O", 0.1724, 0.8509, 0.966], ["Al", 0.0372, 0.1038, 0.7771], ["Al", 0.2675, 0.1729, 0.7227], ["O", 0.8718, 0.0214, 0.9178], ["O", 0.9149, 0.6025, 0.8271], ["O", 0.1826, 0.7012, 0.9198], ["O", 0.7042, 0.5087, 0.6779], ["O", 0.174, 0.3451, 0.632], ["O", 0.947, 0.6569, 0.8833], ["O", 0.6424, 0.4316, 0.8685], ["Al", 0.3355, 0.0306, 0.8447], ["O", 0.9853, 0.6272, 0.6749], ["O", 0.3662, 0.0548, 0.8068], ["O", 0.1657, 0.7946, 0.7553], ["O", 0.1722, 0.2869, 0.7825], ["O", 0.9985, 0.5108, 0.6296], ["Al", 0.5301, 0.9408, 0.8724], ["O", 0.046, 0.011, 0.809], ["O", 0.6714, 0.8256, 0.9629], ["O", 0.5518, 0.3953, 0.8096], ["O", 0.4255, 0.1995, 0.743], ["Al", 0.2924, 0.6096, 0.845], ["Zn", 0.8483, 0.1883, 0.7041], ["O", 0.6596, 0.1626, 0.9217], ["O", 0.3214, 0.6765, 0.6313], ["O", 0.8191, 0.6288, 0.63], ["O", 0.1819, 0.5642, 0.8123], ["Zn", 0.1732, 0.3536, 0.7423], ["O", 0.827, 0.6672, 0.9654], ["O", 0.9218, 0.7748, 0.722], ["Zn", 0.8531, 0.8562, 0.8047], ["O", 0.9815, 0.9922, 0.6311], ["O", 0.0297, 0.0311, 0.9651], ["O", 0.1617, 0.8178, 0.6307], ["O", 0.5235, 0.5216, 0.9632], ["Zn", 0.6112, 0.5785, 0.7883], ["Zn", 0.0663, 0.0885, 0.8493], ["Zn", 0.46, 0.3941, 0.8492], ["Zn", 0.1703, 0.3547, 0.8192], ["O", 0.7923, 0.2826, 0.8691], ["O", 0.9296, 0.9056, 0.8659], ["Al", 0.9907, 0.5089, 0.8118], ["Zn", 0.0175, 0.3161, 0.6579], ["Zn", 0.5167, 0.3265, 0.6588], ["O", 0.2025, 0.8568, 0.8581], ["O", 0.1619, 0.5165, 0.6741], ["O", 0.6609, 0.0048, 0.6778], ["O", 0.2822, 0.8188, 0.677], ["Al", 0.532, 0.1378, 0.7224], ["O", 0.8926, 0.5301, 0.7283], ["O", 0.0269, 0.8624, 0.9226], ["O", 0.678, 0.8407, 0.6313], ["O", 0.7335, 0.6914, 0.9113], ["O", 0.9861, 0.3216, 0.7311], ["O", 0.4934, 0.8737, 0.9086], ["O", 0.3403, 0.1524, 0.9653], ["Al", 0.8386, 0.4842, 0.652], ["O", 0.6527, 0.7458, 0.814], ["O", 0.3378, 0.4726, 0.844], ["Al", 0.1299, 0.71, 0.884], ["Zn", 0.7517, 0.7582, 0.7436], ["O", 0.5189, 0.0192, 0.6322], ["Al", 0.7708, 0.557, 0.8951], ["O", 0.9972, 0.3269, 0.9216], ["Al", 0.0273, 0.1744, 0.9376], ["O", 0.9755, 0.4913, 0.9637], ["O", 0.7879, 0.4308, 0.9159], ["Al", 0.3489, 0.8452, 0.9363], ["O", 0.5679, 0.5863, 0.7487], ["Al", 0.8208, 0.3188, 0.9413], ["Al", 0.6895, 0.0117, 0.7603], ["O", 0.8187, 0.1419, 0.6312], ["Al", 0.8229, 0.1936, 0.8404], ["O", 0.4394, 0.7899, 0.846], ["Al", 0.666, 0.1598, 0.6566], ["O", 0.1503, 0.5666, 0.8692], ["Zn", 0.0784, 0.513, 0.7107], ["O", 0.8316, 0.3158, 0.6724], ["O", 0.3223, 0.0061, 0.9218], ["O", 0.9862, 0.54, 0.7753], ["Al", 0.4994, 0.1615, 0.943], ["O", 0.0082, 0.2388, 0.8472], ["Zn", 0.2637, 0.9903, 0.6578], ["Zn", 0.372, 0.9409, 0.7739], ["O", 0.8439, 0.7121, 0.7767], ["Zn", 0.6854, 0.9909, 0.9327], ["Zn", 0.157, 0.5069, 0.9429], ["Zn", 0.249, 0.8643, 0.7153], ["Al", 0.8956, 0.88, 0.9037], ["Al", 0.1666, 0.0025, 0.9444], ["O", 0.8499, 0.0494, 0.7793], ["O", 0.5423, 0.1807, 0.6845], ["Zn", 0.8566, 0.362, 0.7537], ["Al", 0.588, 0.8643, 0.8197], ["O", 0.8441, 0.324, 0.8134], ["O", 0.3027, 0.3451, 0.7124], ["Zn", 0.9985, 0.3724, 0.8817], ["Zn", 0.6833, 0.6672, 0.6535], ["Al", 0.6764, 0.6702, 0.9486], ["O", 0.4954, 0.0855, 0.8666], ["O", 0.6809, 0.3267, 0.6316], ["Al", 0.6496, 0.8533, 0.6961]]}, "definitions": "The barrier for holes is the channel's valence edge less the insulator's, and that for electrons is the insulator's conduction edge less the channel's. By our own rule, the glass's valence edge passes over one filled level for every 20 anions, which in oxides usually puts it 0.2 to 0.7 eV under the highest, and with nitrogen can put it further. Its conduction edge passes over up to as many empty levels that are spread over fewer than ten atoms.", "run_times": ["r²SCAN and HSE06 on the channel's crystal (8 atoms): 8 s on 16 vCPUs (Intel Xeon).", "melt, quench and vibrations of the glass with PET-MAD, 6 runs (135 atoms): 1,698 to 4,208 s each on 4 vCPUs (AMD EPYC, Intel Xeon).", "r²SCAN relaxation of the glass in the DFT code, 6 runs (135 atoms): 118 to 865 s each on 16 vCPUs (AMD EPYC, Intel Xeon).", "levels of the glass in the DFT code, once with HSE06 and twice with dielectric-dependent PBE0, 6 runs (135 atoms): 339 to 530 s each on 16 vCPUs (AMD EPYC).", "melt and quench of the insulator on the channel with PET-MAD, 10 runs (306 atoms): 753 to 2,577 s each on 16 vCPUs (AMD EPYC, Intel Xeon).", "r²SCAN relaxation of the stack in the DFT code, 10 runs (402 atoms): 156 to 491 s each on 16 vCPUs (AMD EPYC, Intel Xeon)."]}